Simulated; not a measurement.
{"formula": "RhSi", "space_group": "Pnma", "property": "phonon spectrum", "method": {"name": "harmonic phonons by finite displacements in r²SCAN", "program": "Our DFT code for the forces and phonopy 4.13 for the interpolation, with our own scripts for the force constants and sums", "known_error": "In our tests on crystals that r²SCAN makes metals without moments, the entropy at 298 K was typically 2% from the measured one and at worst 13% too low (13 crystals), the highest optical frequency at Γ, without any longitudinal shift, typically 4% and at worst 14% (14), and the zone's boundary wasn't tested."}, "notes": ["The force constants are from frozen waves at 10 distinct wavevectors, on a superlattice that is at least 11 Å across.", "The electrons are smeared by 0.15 eV, which weakens any anomaly that comes from the Fermi surface.", "The sums over the modes are given whether or not the crystal survives to each temperature, and leave out anharmonicity, thermal expansion and the electrons' part.", "The k-points can move a metal's low modes far: in our tests a denser mesh raised one by half in one metal, and made a large imaginary one real in another.", "An instability that the Fermi surface causes between the calculated wavevectors could be missed, as could a weak one to a uniform strain.", "The Debye temperature is that of a Debye spectrum with the same mean frequency, and can lie far from the usual one, which rests on the sound waves.", "The dispersion's lines are in the reciprocal axes of the conventional cell, and run from Γ up to the wave that doubles the primitive cell. A point with * is interpolated, which is least sure for the lowest branches, and can make a real mode imaginary.", "Wavevectors q are in the reciprocal axes of the conventional cell."], "caution": "Some of these results are doubtful; see the notes after them.", "values": {"has_imaginary_modes": false, "highest_frequency_cm-1": 438, "optical_frequencies_at_gamma_cm-1": [118, 125, 127, 133, 155, 211, 219, 232, 248, 271, 276, 289, 291, 295, 300, 343, 346, 362, 370, 408, 437], "frequencies_at_zone_boundary_cm-1": {"q = (0, 0, 1/2)": [90, 90, 91, 91, 149, 149, 163, 163, 176, 176, 242, 242, 273, 273, 295, 295, 300, 300, 347, 347, 373, 373, 424, 424], "q = (1/2, 0, 0)": [95, 95, 96, 96, 136, 136, 191, 191, 205, 205, 219, 219, 271, 271, 289, 289, 296, 296, 346, 346, 387, 387, 402, 402], "q = (1/2, 0, 1/2)": [115, 115, 132, 132, 149, 149, 149, 149, 210, 210, 211, 211, 271, 271, 291, 291, 295, 295, 342, 342, 391, 391, 408, 408], "q = (0, 1/2, 1/2)": [121, 121, 121, 121, 154, 154, 176, 176, 187, 187, 251, 251, 286, 286, 288, 288, 342, 342, 365, 365, 373, 373, 434, 434], "q = (0, 1/2, 0)": [128, 128, 148, 148, 159, 159, 171, 171, 181, 181, 247, 247, 283, 283, 289, 289, 354, 354, 368, 368, 372, 372, 424, 424], "q = (1/2, 1/2, 1/2)": [132, 132, 132, 132, 184, 184, 184, 184, 207, 207, 207, 207, 280, 280, 280, 280, 359, 359, 359, 359, 394, 394, 394, 394], "q = (1/2, 1/2, 0)": [146, 146, 146, 146, 175, 175, 175, 175, 210, 210, 210, 210, 282, 282, 282, 282, 361, 361, 361, 361, 394, 394, 394, 394]}, "dispersion_cm-1": {"(ζ, 0, 0)": {"ζ = 0": [0, 0, 0, 118, 125, 127, 133, 155, 211, 219, 232, 248, 271, 276, 289, 291, 295, 300, 343, 346, 362, 370, 408, 437], "ζ = 1/8*": [27, 28, 56, 119, 124, 130, 135, 154, 211, 217, 230, 251, 271, 276, 290, 291, 296, 300, 343, 345, 362, 372, 408, 435], "ζ = 1/4*": [52, 55, 108, 119, 123, 123, 150, 155, 212, 212, 227, 251, 271, 274, 284, 292, 300, 301, 344, 344, 363, 377, 406, 428], "ζ = 3/8*": [76, 78, 110, 111, 129, 144, 156, 181, 206, 214, 221, 237, 270, 272, 283, 294, 298, 298, 345, 347, 374, 383, 402, 416], "ζ = 1/2": [95, 95, 96, 96, 136, 136, 191, 191, 205, 205, 219, 219, 271, 271, 289, 289, 296, 296, 346, 346, 387, 387, 402, 402]}, "(0, ζ, 0)": {"ζ = 0": [0, 0, 0, 118, 125, 127, 133, 155, 211, 219, 232, 248, 271, 276, 289, 291, 295, 300, 343, 346, 362, 370, 408, 437], "ζ = 1/8*": [47, 48, 57, 107, 125, 127, 132, 148, 205, 213, 236, 242, 277, 284, 287, 295, 312, 315, 343, 348, 363, 370, 415, 429], "ζ = 1/4*": [87, 96, 97, 104, 121, 134, 144, 144, 198, 202, 240, 246, 272, 274, 298, 314, 329, 344, 352, 360, 368, 371, 407, 427], "ζ = 3/8*": [114, 126, 130, 138, 142, 144, 154, 163, 190, 190, 242, 251, 274, 276, 299, 299, 345, 355, 365, 366, 369, 383, 405, 430], "ζ = 1/2": [128, 128, 148, 148, 159, 159, 171, 171, 181, 181, 247, 247, 283, 283, 289, 289, 354, 354, 368, 368, 372, 372, 424, 424]}, "(0, 0, ζ)": {"ζ = 0": [0, 0, 0, 118, 125, 127, 133, 155, 211, 219, 232, 248, 271, 276, 289, 291, 295, 300, 343, 346, 362, 370, 408, 437], "ζ = 1/8*": [26, 28, 47, 115, 123, 132, 135, 155, 208, 215, 234, 247, 272, 275, 291, 292, 296, 299, 344, 346, 360, 377, 405, 438], "ζ = 1/4*": [50, 54, 90, 109, 118, 140, 144, 154, 200, 205, 237, 245, 272, 273, 294, 295, 298, 299, 345, 346, 360, 391, 396, 438], "ζ = 3/8*": [72, 75, 102, 104, 133, 145, 152, 160, 187, 190, 240, 244, 272, 273, 295, 296, 298, 301, 346, 347, 365, 385, 408, 434], "ζ = 1/2": [90, 90, 91, 91, 149, 149, 163, 163, 176, 176, 242, 242, 273, 273, 295, 295, 300, 300, 347, 347, 373, 373, 424, 424]}}, "density_of_states": {"bin_width_cm-1": 25, "percent_of_modes": [0, 0, 1, 3, 8, 11, 7, 9, 4, 6, 5, 12, 3, 7, 10, 6, 6, 1]}, "mean_frequency_cm-1": 250, "mean_frequency_by_element_cm-1": {"Rh": 175, "Si": 325}, "debye_temperature_of_the_mean_frequency_K": 480, "widest_gap_cm-1": 17, "branch_groups": [{"branches": 12, "range_cm-1": [0, 252], "kinetic_energy_percent": {"Rh": 90, "Si": 10}}, {"branches": 12, "range_cm-1": [269, 438], "kinetic_energy_percent": {"Si": 90, "Rh": 10}}], "zero_point_energy_meV_per_atom": 46.5, "vibrational_free_energy_meV_per_atom": {"50 K": 46, "100 K": 45, "200 K": 33, "298 K": 12, "600 K": -92, "1000 K": -289}, "vibrational_entropy_J_per_K_mol_atoms": {"50 K": 1.3, "100 K": 6.0, "200 K": 16.3, "298 K": 24.5, "600 K": 40.7, "1000 K": 53.1}, "isochoric_heat_capacity_J_per_K_mol_atoms": {"50 K": 3.5, "100 K": 10.6, "200 K": 18.8, "298 K": 21.8, "600 K": 24.1, "1000 K": 24.6}, "isochoric_specific_heat_at_298_K_J_per_g_K": 0.333, "mean_on_site_force_constant_N_per_m": {"Rh": 214, "Si": 184}, "rms_displacement_along_one_axis_at_298_K_Å": {"Rh": 0.063, "Si": 0.066}, "rms_displacement_along_one_axis_at_0_K_Å": {"Rh": 0.033, "Si": 0.045}, "rms_displacement_by_axis_at_298_K_Å": {"Rh": {"a": 0.053, "b": 0.075, "c": 0.058}, "Si": {"a": 0.063, "b": 0.069, "c": 0.065}}}, "structure": {"cell": {"a": 5.545, "b": 3.089, "c": 6.379}, "sites": [["Rh", "4c", 0.0021, 0.25, 0.2026], ["Si", "4c", 0.1838, 0.25, 0.5568]], "relaxed_in": "r²SCAN", "starting_structure": "a calculated one from the Materials Project"}, "ground_state": {"method": "r²SCAN", "program": "our DFT code", "energy_above_hull_meV_per_atom": 0, "magnetic_order": "none"}, "notes_on_the_results": {"notes": ["The zone's boundary is listed only where a wave doubles the cell. The softest mode there has 88% of its kinetic energy on Rh and 12% on Si, and moves the atoms mostly along a. Rh moves furthest.", "It's calculated as a metal, without LO–TO splitting, so if the real crystal has a gap, the top of each band of modes may be too low.", "The remaining notes are on the crystal's structure and ground state.", "Only estimates put some other structures of this formula higher, so one may still be lower. They rest partly on a stored DFT result in VASP's r²SCAN, shifted by a fit to the scale of our DFT code's r²SCAN, and partly on a structure that a learned potential relaxed, and DFT didn't."]}, "run_times": {"this_property": ["Our DFT code, r²SCAN single point (8 atoms, 768 k-points): 22 s on 4 vCPUs (Intel Xeon).", "Our DFT code, r²SCAN single point, 44 runs: from 14 s (8 atoms, 768 k-points) to 2.4 min (32 atoms, 192 k-points) on 16 vCPUs (Intel Xeon), summing to 41 min.", "phonopy, phonon spectrum and thermal properties from given force constants (8 atoms): 2 s on 4 vCPUs (AMD EPYC).", "phonopy, phonon density of states from given force constants (8 atoms): 2 s on 4 vCPUs (AMD EPYC).", "phonopy, phonon dispersion from given force constants (8 atoms): 2 s on 4 vCPUs (AMD EPYC).", "Together these used 11 vCPU-hours."]}}